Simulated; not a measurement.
{"formula": "EuAl3(BO3)4", "space_group": "C2", "property": "Mössbauer parameters", "of": {"nucleus": "151Eu"}, "method": {"name": "r²SCAN", "program": "dft", "known_error": "In our tests its isomer shifts missed 26 measured ones by 1.3 mm/s on average, of a range of 14."}, "notes": ["The parameters are for atoms at rest. Velocities are for the γ ray of 21.54 keV. The coupling is eQVzz, for the ground level's tabulated quadrupole moment Q of +903 mb (Stone, IAEA, INDC(NDS)-0833, 2021).", "The isomer shift is against EuF₃, from the density at the nucleus by a straight line that is fitted to the measured shifts of 26 sites. It spreads the shifts of Eu(II) about half as widely again as they are measured. For Eu(III) it has held only in oxides and a fluoride. Beside Cl and Br, r²SCAN left that ion partly divalent, and its shift 4 mm/s too low. We haven't compared this nucleus's calculated couplings with measured ones.", "Spin–orbit coupling is left out, which can move the gradients at and beside Eu. In our tests it moved some heavy elements' by next to nothing, and Bi's in Bi₂Se₃ by over half.", "The gradients are those of the magnetic state, whose order, uneven filling of the orbitals or slight distortion can give a site a gradient or an asymmetry that the structure's symmetry forbids.", "The line was fitted to shifts from −13.6 to +0.8 mm/s, so one outside that range may be further off.", "The remaining notes are on the crystal's structure and ground state.", "r²SCAN puts Eu's filled 4f levels too high, which narrows the gap of a compound of divalent Eu or closes it, and its volume can be 5% too small. It also binds trivalent Eu too weakly, by about 0.6 eV for each Eu atom beyond its usual error, in our test against measurement.", "Beside the open 4f shell of trivalent Ce, Eu or Yb, the gap in r²SCAN usually opens at the 4f levels, and was 4 to 8 times too narrow in our tests on five oxides.", "r²SCAN can choose the wrong magnetic order, or give one to a crystal that really has none."], "caution": "The crystal's structure or ground state is in some doubt; see the notes after the results.", "values": {"sites": {"Eu": {"isomer_shift_mm_per_s": 1.3, "quadrupole_coupling_mm_per_s": null}}}, "structure": {"cell": {"a": 7.308, "b": 9.226, "c": 5.925, "beta": 114.28}, "sites": [["Eu", "2a", 0, 0, 0], ["Al", "2a", 0, 0.5759, 0], ["Al", "4c", 0.2191, 0.2378, 0.5493], ["B", "2b", 0, 0.519, 0.5], ["B", "2b", 0, 0.9587, 0.5], ["B", "4c", 0.2175, 0.2945, 0.0569], ["O", "2b", 0, 0.1084, 0.5], ["O", "2b", 0, 0.3689, 0.5], ["O", "4c", 0.074, 0.5931, 0.3518], ["O", "4c", 0.1031, 0.8898, 0.3863], ["O", "4c", 0.1703, 0.2135, 0.2174], ["O", "4c", 0.1985, 0.442, 0.0362], ["O", "4c", 0.2, 0.728, 0.0897]], "relaxed_in": "r²SCAN", "starting_structure": "a calculated one from the Materials Project"}, "ground_state": {"method": "r²SCAN", "program": "dft", "energy_above_hull_meV_per_atom": 0, "magnetic_order": "ferromagnetic", "kind_of_order_is_decided_in_this_method": false}, "notes_on_the_results": {"notes": ["At Eu the calculation gives a quadrupole coupling eQVzz of −14.62 mm/s, from Vzz = −11.6 at 33° to its shortest bond (to O) and η = 0.06, with Vzz in 10²¹ V/m².", "No quadrupole coupling is given as a value, since the f shell isn't half full, and this calculation can't be relied on for which of its orbitals are filled.", "No hyperfine field is given, since in our tests at Eu and Gd its contact part was 3 to 8 times the whole measured field.", "The remaining notes are on the crystal's structure and ground state.", "The crystal's relaxation began in space group R32 with 20 atoms in the primitive cell, and didn't keep that symmetry.", "Its Eu has a moment of about 6 μB, which marks it as trivalent, or nearly so. The real trivalent ion has no moment in its ground state, since its orbital moment, which is left out here, cancels its spin. r²SCAN also puts its one empty majority-spin 4f level at or just above the Fermi level, which closes any real gap or makes it far too narrow.", "The magnetic order is undecided, since the lowest states are too close to rank with confidence."]}, "run_times": {"this_property": ["r²SCAN single point with electric field gradients (20 atoms, 245 k-points, spin-polarised): 34 s on 16 vCPUs (AMD EPYC)."]}}